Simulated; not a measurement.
{"formula": "Mg2Zn3SeS4", "space_group": "I-4m2", "property": "second-order optical susceptibility", "method": {"name": "r²SCAN perturbation theory to third order, for the electrons at low frequency with the ions held", "program": "The DFT code, with our own scripts for the figures over directions", "known_error": "In our tests on 17 crystals with gaps over 1.5 eV in r²SCAN, a main entry was typically 15% from the one measured with infrared light and at worst 3 times it, in NaNO₂, and small entries were far rougher."}, "notes": ["The response has local fields but no excitons, and keeps r²SCAN's own gap, which is about 3.0 eV on its k-mesh, though a mesh can miss the band edges.", "d is half of χ⁽²⁾, in Voigt's notation with x, y and z along a, b and c. Symmetry, and Kleinman's at low frequency, gives the entries that aren't listed, and all change sign in the inverted crystal.", "A powder's d is Kurtz and Perry's root mean square over orientations, which ignores phase matching. The largest d is a size, without its sign.", "Miller's ratio is the powder's d over the cube of the mean linear susceptibility.", "The remaining notes are on the crystal's structure and ground state.", "The gap in r²SCAN is typically 20 to 30% too narrow, by our tests."], "values": {"powder_d_pm_per_V": 4.92, "largest_d_with_pump_and_harmonic_polarised_alike_pm_per_V": 6.72, "light_polarised_for_that_d": "at θ = 55° from z and φ = 0° from x", "d_pm_per_V": {"d31": -5.82}, "refractive_indices_for_light_polarised": {"across c": 2.205, "along c": 2.173}, "miller_ratio_pm_per_V": 0.089}, "structure": {"cell": {"a": 3.917, "c": 27.898}, "sites": [["Mg", "4e", 0, 0, 0.1925], ["Zn", "2a", 0, 0, 0], ["Zn", "4e", 0, 0, 0.4066], ["Se", "2c", 0, 0.5, 0.25], ["S", "4f", 0, 0.5, 0.0467], ["S", "4f", 0, 0.5, 0.6403]], "relaxed_in": "r²SCAN", "starting_structure": "a calculated one, made by putting other elements into a structure from the Materials Project or the Crystallography Open Database and relaxing it with the learned potential PET-OMat"}, "ground_state": {"method": "r²SCAN", "program": "dft", "energy_above_hull_meV_per_atom": 41, "magnetic_order": "none"}, "run_times": {"this_property": ["r²SCAN DFPT Raman tensors and χ⁽²⁾ with their ground state (10 atoms, 49 k-points, 200-point k-mesh for the density and further k-points of its own for the field's response): 91 s on 16 vCPUs (AMD EPYC)."]}}